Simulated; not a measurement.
{"formula": "PrBiO2Cl2", "space_group": "P4mm", "property": "band gap", "method": {"name": "HSE06, without phonons or spin–orbit coupling, but for the values that name the coupling", "program": "Our DFT code (and our DFT code for the ground state's spin–orbit coupling)", "known_error": "In our tests on 56 compounds of Tl, Pb or Bi, HSE06 without spin–orbit coupling missed the measured gap by 0.5 eV on average, and was usually too wide."}, "notes": ["Real 4f levels can lie within the gap, and absorb light below it.", "In our tests on 16 gaps under 4 eV, HSE06 with the coupling was 0.2 eV narrower than measured on average, and it can be 1 eV narrower in an ionic crystal.", "The remaining notes are on the crystal's structure and ground state.", "Pr is calculated as trivalent, with its 4f electrons held in the core, so their moment and levels are left out. Its PAW file is pslibrary's, regenerated with an added f projector that was set by agreement with VASP.", "Pr's filled 4f level can really lie above the anions' bands, and narrow the gap greatly. Pr₂O₃'s measured optical gap is 3.9 eV (quoted by Boust et al., arXiv:2110.00400), while in our test HSE06 gave 5.3 with Pr's 4f shell frozen."], "values": {"band_gap_eV": 3.59, "gap_type": "indirect", "valence_top_at": "R", "conduction_bottom_at": "Z", "least_direct_gap_eV": 3.87, "least_direct_gap_at": "Z", "band_gap_with_spin_orbit_eV": 3.19, "least_direct_gap_with_spin_orbit_eV": 3.47}, "structure": {"cell": {"a": 3.993, "c": 7.114}, "sites": [["Pr", "1a", 0, 0, 0], ["Bi", "1b", 0.5, 0.5, 0.3473], ["O", "2c", 0.5, 0, 0.1877], ["Cl", "1a", 0, 0, 0.5673], ["Cl", "1b", 0.5, 0.5, 0.8396]], "relaxed_in": "r²SCAN", "starting_structure": "a calculated one, made by putting other elements into a structure from the Materials Project or the Crystallography Open Database and relaxing it with the learned potential PET-OMat"}, "ground_state": {"method": "r²SCAN", "program": "Our DFT code, and our DFT code for spin–orbit coupling", "energy_above_hull_meV_per_atom": 0, "band_gap_eV": 3.02, "band_gap_with_spin_orbit_eV": 2.63, "magnetic_order_without_4f_moments": "none"}, "notes_on_the_results": {"notes": ["The gap with spin–orbit coupling is HSE06's, less the 0.40 eV that the coupling takes from the gap in r²SCAN on this structure. That is only an estimate. The least direct gap with it is estimated in the same way. HSE06 itself wasn't run with the coupling, which the build that ran it can't add with 4f electrons in the core.", "The remaining notes are on the crystal's structure and ground state.", "The earlier builds can't add it with PAW files that hold 4f electrons in the core. The two runs' gaps are 2.64 eV with the coupling and 3.04 eV without it, and the gap that is given adds that change to the ground state's own."]}, "run_times": {"this_property": ["Our DFT code, HSE06 single point with band energies (6 atoms, 75 k-points, bands at 4 k-points): 30 s on 16 vCPUs (Intel Xeon)."]}}